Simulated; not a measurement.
{"formula": "InF", "space_group": "P4/nmm", "property": "surface energy and work function", "of": {"face": "(1 0 0)", "termination": "InF, with InF at 1.95 Å beneath it as cut"}, "method": {"name": "r²SCAN+rVV10 on a slab", "program": "dft", "known_error": "In our r²SCAN tests, work functions were 0.2 eV too low on average and up to 0.7 (37 faces of 16 crystals), and five elements' mean surface energies within 21% of measurement; compounds' are untested."}, "notes": ["The surface stress is rough: in our test on one face of a metal, it went from 0.8 to 1.9 N/m with the mesh and the thickness.", "Layers, chains or molecules can stay where the learned potential left them, with forces under the limit, so the outer atoms' moves are unsure.", "The cut breaks 10.6 In–F (2.41 Å) bonds per nm², for the two new faces together.", "The slab is bare and stoichiometric. A learned potential (PET-OMat) chose its cut and starting positions, from which r²SCAN+rVV10 relaxed it. A reconstruction may have been missed, and no other thickness was tried."], "structure": {"origin_choice": 2, "cell": {"a": 3.889, "c": 4.873}, "sites": [["In", "2c", 0.25, 0.25, 0.2938], ["F", "2a", 0.75, 0.25, 0]], "relaxed_in": "r²SCAN+rVV10", "starting_structure": "a calculated one from the Alexandria database", "slab": {"atoms": 16, "thickness_A": 15.6, "surface_cell": {"a": 3.89, "b": 4.87, "gamma": 90.0}}}, "values": {"surface_energy_J_per_m2": 0.33, "work_function_eV": 3.7, "tensile_surface_stress_averaged_over_directions_N_per_m": 0.2, "outer_atoms_move_out_from_slab_middle_A": {"In": 0.04, "F": -0.08}}, "ground_state": {"method": "r²SCAN+rVV10", "program": "dft", "energy_above_hull_meV_per_atom": 23, "magnetic_order": "none"}, "notes_on_the_results": {"notes": ["Another cut of this face gives 0.37 J/m²."]}, "run_times": {"this_property": ["The learned potential PET-OMat, first guess at the structure, which DFT may not use (4 atoms): 8 s on 4 vCPUs (AMD EPYC).", "The learned potential PET-OMat, screening and relaxations of candidate slabs, 3 runs (at most 112 atoms): from 29 s (1 face) to 2.4 min (12 faces) on 16 vCPUs (AMD EPYC), summing to 3.4 min.", "r²SCAN+rVV10 relaxation in a fixed cell, 4 runs (cell with vacuum, 5 steps): from 17 s (12 atoms, 100 k-points) to 69 s (32 atoms, 40 k-points) on 16 vCPUs (Intel Xeon), summing to 2.5 min.", "r²SCAN+rVV10 single point, 4 runs: from 14 s (4 atoms, 14×14×14 k-mesh) to 49 s (4 atoms, 2,772 k-points) on 4 vCPUs (Intel Xeon), summing to 1.8 min.", "r²SCAN+rVV10 single point, 4 runs: from 13 s (8 atoms, 1,428 k-points) to 81 s (32 atoms, 84 k-points, cell with vacuum) on 16 vCPUs (Intel Xeon), summing to 2.6 min.", "r²SCAN+rVV10 single point with band energies (12 atoms, 196 k-points, bands at 23 k-points, cell with vacuum): 9 s on 16 vCPUs (Intel Xeon).", "Together these used 2.4 vCPU-hours.", "These runs were for 4 cuts of its faces together."]}}